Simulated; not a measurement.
{"formula": "Hf3ZrO8", "space_group": "P-1", "property": "vacancy", "of": {"defect": "Zr vacancy", "charge": 0}, "method": {"name": "r²SCAN supercell, relaxed in a fixed cell", "program": "dft", "known_error": "In 25 pure metals the vacancy's energy was 0.3 eV from the measured one on average and up to 1.1 eV off, and five vacancies other than O's in compounds with a gap were 0.2 to 1.1 eV too low; no alloy or metallic compound was checked, and of magnetic compounds only two oxides, whose O vacancies were 0.3 and 0.9 eV too high."}, "notes": ["Those differ slightly, which adds to the error of any difference between the runs, and can by itself fail a check.", "It is in a supercell of 96 atoms that repeats every 10.6 Å.", "In the compound the chemical potential of Zr is at most its element's, and wherever it is lower, the vacancy costs less by as much.", "Only the neutral defect was calculated, though in a crystal with a gap a charged one may cost less.", "The values leave out spin–orbit coupling.", "The remaining notes are on the crystal's structure and ground state.", "The gap in r²SCAN is typically 20 to 30% too narrow, by our tests."], "caution": "Some of these results are doubtful; see the notes after them.", "values": {"formation_energy_with_its_atom_put_in_its_element_eV": 15.27, "element_as": "ω-Zr (space group P6/mmm, lower in r²SCAN than its usual form)", "change_of_net_moment_muB": 0.0}, "structure": {"cell": {"a": 5.124, "b": 5.304, "c": 10.385, "alpha": 89.94, "beta": 89.92, "gamma": 80.54}, "sites": [["Hf", "2i", 0.2232, 0.2082, 0.4791], ["Hf", "2i", 0.2236, 0.2084, 0.9794], ["Hf", "2i", 0.2244, 0.7089, 0.7712], ["Zr", "2i", 0.224, 0.7088, 0.2711], ["O", "2i", 0.0497, 0.9791, 0.1281], ["O", "2i", 0.0504, 0.4769, 0.1206], ["O", "2i", 0.0526, 0.9777, 0.6284], ["O", "2i", 0.0536, 0.4797, 0.6207], ["O", "2i", 0.4289, 0.3458, 0.8335], ["O", "2i", 0.4303, 0.342, 0.3333], ["O", "2i", 0.4306, 0.844, 0.4175], ["O", "2i", 0.4314, 0.8451, 0.9164]], "relaxed_in": "r²SCAN", "starting_structure": "an ordered model of a disordered alloy, made by putting other elements into a structure from the Materials Project or the Crystallography Open Database and relaxing it with the learned potential PET-OMat"}, "ground_state": {"method": "r²SCAN", "program": "dft", "energy_above_hull_meV_per_atom": 0, "magnetic_order": "none"}, "notes_on_the_results": {"notes": ["With no atom moved, it would take 20.23 eV in a run without spin, and perhaps far less with spin.", "Relaxing moves the nearest atoms: 7 O by between 1.08 Å inwards and 0.23 Å outwards. That counts only the distance from the site, and the whole move is up to 1.67 Å. The distances that shorten by 0.4 Å or more, to under 3.6 Å, are 1 O–O from 2.84 to 1.42 Å, 1 O–O from 2.58 to 1.46 Å, 1 Hf–O from 3.93 to 3.19 Å, 1 Hf–O from 4.55 to 3.29 Å, 1 Hf–O from 4.54 to 3.43 Å, 1 O–O from 2.80 to 2.33 Å and 2 more, which may include new bonds.", "The crystal's gap in r²SCAN is 4.43 eV, and the vacancy leaves 2.0 empty states in it, about 4.0 eV above the valence band. Its filled levels lie up to about 0.2 eV above the valence band.", "A learned potential (PET-OMat) gave DFT its first guess. It also pushed the atoms around this vacancy to look for other minima, and the lowest that it reached in that way led DFT to the form that counts. Such a search can miss a still lower one. Six further starting structures for DFT had a new bond or two between the vacancy's anions. Those gave no clearly lower form. Also relaxed: the same site from a starting structure with bonded anions, 0.72 eV higher (its largest move is O's 1.75 Å, its shortest new contact is O–O at 1.44 Å and its highest filled level lies about 0.3 eV above the valence band); the same site from a starting structure with bonded anions, 1.92 eV higher (its largest move is O's 1.33 Å, its shortest new contact is O–O at 1.47 Å and its highest filled level lies about 1.0 eV above the valence band); the same site from a starting structure with bonded anions, 2.00 eV higher (its largest move is O's 1.26 Å and its shortest new contact is O–O at 1.37 Å); the same site from the undistorted crystal, 2.20 eV higher; the same site from a starting structure with bonded anions, 2.61 eV higher; the same site from a starting structure with bonded anions, 2.70 eV higher."]}, "run_times": {"this_property": ["The learned potential PET-OMat, relaxations of a supercell with a vacancy (95 atoms, 1 defect position): 61 s on 16 vCPUs (Intel Xeon).", "r²SCAN relaxation in a fixed cell, 12 runs (8 k-points): from 69 s (96 atoms, 6 steps) to 6.7 min (95 atoms, spin-polarised, 13 steps) on 16 vCPUs (AMD EPYC), summing to 45 min.", "r²SCAN single point, 20 runs: from 12 s (24 atoms, 72 k-points) to 2.3 min (95 atoms, 8 k-points, spin-polarised) on 16 vCPUs (AMD EPYC), summing to 31 min.", "r²SCAN single point (24 atoms, 32 k-points): 18 s on 4 vCPUs (AMD EPYC).", "r²SCAN single point (95 atoms, 8 k-points, spin-polarised): 5.6 min on 16 vCPUs (AMD EPYC).", "Together these used 22 vCPU-hours.", "Its runs, timed or not, include those on the perfect crystal, but not any shared ones behind its element's energy."]}}